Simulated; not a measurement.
{"formula": "MgSn", "space_group": "R-3m", "property": "Mössbauer parameters", "of": {"nucleus": "119Sn"}, "method": {"name": "r²SCAN", "program": "dft", "known_error": "In our tests its isomer shifts missed 27 measured ones by 0.12 mm/s on average, and its splittings were typically a quarter off, and too large for tin(II)."}, "notes": ["The parameters are for atoms at rest. Velocities are for the γ ray of 23.87 keV. The splitting has the sign of eQVzz, for the excited level's tabulated quadrupole moment Q of −132 mb (Stone, IAEA, INDC(NDS)-0833, 2021).", "The isomer shift is against CaSnO₃ or SnO₂, from the density at the nucleus by a straight line that is fitted to the measured shifts of 27 sites. How well it ranks similar crystals hasn't been tested.", "Spin–orbit coupling is left out, which can move the gradients at and beside Sn. In our tests it moved some heavy elements' by next to nothing, and Bi's in Bi₂Se₃ by over half.", "The remaining notes are on the crystal's structure and ground state.", "r²SCAN puts grey tin, the reference for Sn, about 0.1 eV per atom too far below white tin, the metal (against the real difference in Mehl et al., arXiv:2010.07168). So a metal's formation energy can be about 0.1 eV too high for each Sn atom, as our fit to measured intermetallics also finds, with a wide scatter. That changes its energy above the hull only where elemental Sn is a competing phase."], "values": {"sites": {"Sn": {"isomer_shift_mm_per_s": 2.36, "quadrupole_splitting_mm_per_s": 2.17, "Vzz_1e21_V_per_m2": -26.1, "asymmetry": 0, "Vzz_axis": "along c"}}}, "structure": {"cell": {"a": 3.527, "c": 13.363}, "sites": [["Mg", "3a", 0, 0, 0], ["Sn", "3b", 0, 0, 0.5]], "relaxed_in": "r²SCAN", "starting_structure": "a calculated one from the Alexandria database"}, "ground_state": {"method": "r²SCAN", "program": "dft", "energy_above_hull_meV_per_atom": 104, "magnetic_order": "none"}, "notes_on_the_results": {"notes": ["By Löwdin's projections, Sn's valence shell holds 1.76 s and 3.41 p electrons, of which the p orbital along the axis of Vzz holds 1.52 electrons, and the two across it 0.94 each on average. These counts move charge from anions to cations, so they compare only between sites with like neighbours, and to about 0.03 electron. In our tests such counts followed large changes of a gradient, but not always those of about 10%. In a few test crystals an s electron was worth about +3.6 mm/s of shift, and a p electron −0.4."]}, "run_times": {"this_property": ["r²SCAN single point with electric field gradients (2 atoms, 20,480 k-points): 9 s on 16 vCPUs (AMD EPYC).", "r²SCAN single point with electric field gradients (2 atoms, 8,640 k-points): 13 s on 4 vCPUs (AMD EPYC).", "r²SCAN single point (2 atoms, 5,324 k-points): 13 s on 4 vCPUs (AMD EPYC).", "Together these used 4.1 vCPU-minutes."]}}